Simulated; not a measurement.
{"formula": "Rb3Ce2NpS6", "space_group": "C2/m", "property": "effective masses", "method": {"name": "r²SCAN+rVV10 without spin–orbit coupling or phonons, as the bare bands' conductivity masses, averaged over each edge's carriers at 300 K", "program": "The DFT code and BoltzTraP2 26.3.1"}, "notes": ["A carrier's mass is the harmonic mean over directions.", "The distance to the next band is the least at one k-point, among the states within 0.1 eV of the edge.", "A density-of-states mass is that of one band with both spins which would hold as many carriers.", "The moments are held in their order, which a real crystal may have lost at 300 K. Another order, even of nearly the same energy, can halve or double a heavy mass.", "Values are capped at 50 mₑ. A heavier mass is only rough, and the interpolation's noise can make it far too light.", "In reality an actinide's 5f bands are much changed by spin–orbit coupling and by correlation, which are left out, so the figures for any edge that is made of them are only a rough guide.", "Coordinates of k are in the reciprocal axes of the conventional cell.", "The remaining notes are on the crystal's structure and ground state.", "r²SCAN leaves the 4f electron of trivalent Ce at the Fermi level, which can make an insulator a metal. A partly filled 4f shell has several states in r²SCAN, and a calculation can end in one that is up to 0.1 eV per atom above the lowest.", "A partly filled 5f shell has several states in r²SCAN, and a calculation can end in one that is up to 0.1 eV per atom above the lowest, with another gap and another ranking of the magnetic orders.", "The ground state's moments on neptunium are the spins alone, without the orbital moments that spin–orbit coupling brings. The real moments on neptunium, and their order, may be quite different, or they may vanish.", "r²SCAN puts the filled 5f levels of neptunium too high and the empty ones too low, so the real gap may be much wider than r²SCAN's.", "r²SCAN+rVV10 can choose the wrong magnetic order, or give one to a crystal that really has none."], "caution": "Some of these results are doubtful; see the notes after them.", "values": {"electron_mass_mₑ": 0.8, "electron_masses_by_direction_mₑ": {"along b": 0.78, "at 16° from [101]": 0.79, "at 11° from [10−1]": 0.81}, "electron_density_of_states_mass_mₑ": 0.96, "effective_density_of_conduction_states_at_300_K_per_cm3": 2.4e+19, "conduction_bottom_at": "zone-boundary point k = (0, 1, 0)", "distance_to_the_next_conduction_band_of_its_spin_eV": 0.15, "distance_to_the_conduction_bottom_of_the_other_spin_eV": 0.26, "hole_mass_mₑ": "over 50", "hole_masses_by_direction_mₑ": {"along b": "over 50", "along a": "over 50", "normal to the ab plane": "over 50"}, "hole_density_of_states_mass_mₑ": 16, "effective_density_of_valence_states_at_300_K_per_cm3": 1.6e+21, "valence_top_at": "Γ", "distance_to_the_next_valence_band_of_its_spin_eV": 0.0, "distance_to_the_valence_top_of_the_other_spin_eV": 2.18}, "structure": {"cell": {"a": 7.308, "b": 12.658, "c": 7.982, "beta": 107.72}, "sites": [["Rb", "2a", 0, 0, 0], ["Rb", "4g", 0, 0.3323, 0], ["Ce", "4h", 0, 0.1662, 0.5], ["Np", "2d", 0, 0.5, 0.5], ["S", "4i", 0.2366, 0, 0.699], ["S", "8j", 0.2314, 0.3353, 0.6985]], "relaxed_in": "r²SCAN+rVV10", "starting_structure": "a calculated one from the Alexandria database"}, "ground_state": {"method": "r²SCAN+rVV10", "program": "dft", "energy_above_hull_meV_per_atom": 0, "magnetic_order": "ferromagnetic", "kind_of_order_is_decided_in_this_method": false}, "notes_on_the_results": {"notes": ["Holes, whose edge lies at Γ: 50 mₑ along b, 53 along a and 1700 normal to the ab plane, with a harmonic mean of 76. Their density-of-states mass, that of one band with both spins which would hold as many carriers as all their valleys do, is 16.0 mₑ. At the edge's own wavevector, the next band of its spin lies 0.08 eV lower. Among the states within 0.1 eV of the edge, that vertical distance falls to zero. The other spin's edge lies about 2.18 eV lower.", "The gap of these bands, 0.67 eV, is well under HSE06's, 2.07, so their edges may be other states than the real ones, or have other shapes.", "The conduction band may be cerium's 4f, which r²SCAN misplaces.", "The remaining notes are on the crystal's structure and ground state.", "The magnetic order is undecided, since the runs disagree on how the lowest states rank.", "The magnetic order is in doubt, since the runs that ranked the orders may have filled the orbitals differently."], "on_the_method": {"known_error": "We have no test on magnets or on bands as narrow as its holes', whose masses depend strongly on the functional, and whose real carriers often hop as small polarons."}}, "run_times": {"this_property": ["r²SCAN+rVV10 single point with band energies, 6 runs (12 atoms, 5×5×5 k-mesh, spin-polarised): from 1.7 min (bands at 1 k-point) to 3.1 min (bands at 320 k-points) on 16 vCPUs (Intel Xeon), summing to 13 min.", "BoltzTraP2, band interpolation and Boltzmann transport (12 atoms, 11 bands, 507 irreducible k-points): 12 s on 4 vCPUs (AMD EPYC).", "Together these used 3.4 vCPU-hours."]}}